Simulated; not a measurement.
{"formula": "LiMg3Rh2", "space_group": "P-3m1", "property": "orbital make-up of the electronic states", "method": {"name": "r²SCAN, with Löwdin's projections of the states", "program": "our DFT code", "known_error": "In our tests on 61 crystals, our DFT code and VASP agreed within 0.05 eV on a centre and 1 point on a share nine times in ten, but another choice of orbitals often changes a share by 10 to 60% of itself, and typically moves a centre by 0.1 eV, or by 0.3 for an early metal's d and 0.7 for a metal's p."}, "notes": ["Our DFT code projects the states on free atoms' orbitals, made orthogonal by Löwdin's method, and our own script averages over energy, so counts and shares are approximate.", "A shell's centre is the mean energy of the middle 80% of its filled states, over all its element's atoms, and its marks are the means around their 10% and 90% points. Its count includes its share of the bonds, so a formally empty shell has one too.", "Energies are from the Fermi level, and states are counted down to −12 eV. A shell may have gaps between its marks, so its centre is a mean and needn't be a level. Weight in a distant band can pull a mark far out, and the centre too.", "Densities of states are of both spins, and are converged to about 5%, except beside narrow peaks and in dips. Those at the Fermi level are averaged over about 0.1 eV, so beside a steep edge they take in its tail."], "caution": "Some of these results are doubtful; see the notes after them.", "structure": {"cell": {"a": 4.443, "c": 10.859}, "sites": [["Li", "2d", "1/3", "2/3", 0.1689], ["Mg", "2c", 0, 0, 0.2577], ["Mg", "2d", "1/3", "2/3", 0.4224], ["Mg", "2d", "1/3", "2/3", 0.9146], ["Rh", "1a", 0, 0, 0], ["Rh", "1b", 0, 0, 0.5], ["Rh", "2d", "1/3", "2/3", 0.6685]], "relaxed_in": "r²SCAN", "starting_structure": "a calculated one from the Alexandria database"}, "values": {"filled_shells": {"Rh 4d": {"electrons_per_atom": 9.0, "centre_eV": -1.83, "lower_mark_eV": -3.1, "upper_mark_eV": -0.7}}, "states_at_the_fermi_level_per_eV_per_atom": 0.32, "mean_states_per_eV_per_atom_in_ranges_from_the_fermi_level": {"−1.5 to 0 eV": 0.93, "−0.3 to 0 eV": 0.35, "0 to 0.3 eV": 0.31, "0 to 1.5 eV": 0.32}, "shares_at_the_fermi_level_percent": {"Rh 4d": 40, "the rest": 60}, "states_at_the_fermi_level_per_eV_per_atom_of_its_element": {"Rh 4d": 0.38}}, "ground_state": {"method": "r²SCAN", "program": "our DFT code", "energy_above_hull_meV_per_atom": 22, "magnetic_order": "none"}, "notes_on_the_results": {"notes": ["Within 1.5 eV of the Fermi level the density of states, per eV and atom and averaged over about 0.1 eV, is highest (1.64) at −1.45 eV. It stays above half of that from −2.83 to −0.68 eV, which reaches beyond those 1.5 eV. Within 1.5 eV of the Fermi level it is lowest (0.26) at +0.95 eV.", "The rest of the states lies in shells that aren't named, such as most elements' outer s, or in no orbital, as between the atoms. At the Fermi level it is so large that the named shells are a poor description. Most metals' empty p shells aren't projected on, so their neighbours' counts and shares take in part of that weight."]}, "run_times": {"this_property": ["Our DFT code, r²SCAN single point with density of states (12 atoms, 324 k-points, 1,734-point k-mesh for the density of states): 24 s on 16 vCPUs (Intel Xeon)."]}}